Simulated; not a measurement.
{"formula": "ZnAsF5", "space_group": "C2/c", "property": "spin–orbit splittings at the band edges", "method": {"name": "r²SCAN with spin–orbit coupling", "program": "dft", "known_error": "In our tests on 11 semiconductors with no atom heavier than tellurium, r²SCAN's split-off energies were typically 5% under the measured ones (in Carrier and Wei, arXiv:cond-mat/0403409), while its gaps are usually too narrow, and its spin splittings have had only one test against measurement (Sakano et al., arXiv:1205.3005)."}, "notes": ["The bands, and so the gap, were made self-consistent with spin–orbit coupling, with no atom moved.", "The crystal has an inversion, which with time reversal keeps every level twofold, so no band's spins are split.", "Coordinates of k are in the reciprocal axes of the conventional cell.", "The remaining notes are on the crystal's structure and ground state.", "The gap of a halide in r²SCAN is typically 25 to 35% too narrow, by our tests."], "caution": "The crystal's structure or ground state is in some doubt; see the notes after the results.", "structure": {"cell": {"a": 7.144, "b": 7.391, "c": 7.218, "beta": 102.6}, "sites": [["Zn", "4a", 0, 0, 0], ["As", "4e", 0, 0.441, 0.25], ["F", "4e", 0, 0.9152, 0.25], ["F", "8f", 0.1027, 0.2704, 0.1307], ["F", "8f", 0.2216, 0.4242, 0.4632]], "relaxed_in": "r²SCAN", "starting_structure": "a calculated one from the Alexandria database"}, "values": {"r²SCAN_gap_without_the_coupling_eV": 5.29, "r²SCAN_gap_with_the_coupling_eV": 5.28, "valence_top_at": "zone-boundary point k = (0.5, 0.5, 0)", "conduction_bottom_at": "near k = (0.35, 0.56, 0.06)", "valence_spin_splitting_meV": 0, "valence_spin_splitting_coefficient_α_eV_Å": 0, "conduction_spin_splitting_meV": 0, "conduction_spin_splitting_coefficient_α_eV_Å": 0}, "ground_state": {"method": "r²SCAN", "program": "dft", "energy_above_hull_meV_per_atom": 96, "magnetic_order": "none"}, "notes_on_the_results": {"notes": ["Without the coupling, neither edge is a threefold level that lies clear of the other bands, so no split-off energy is given.", "The remaining notes are on the crystal's structure and ground state.", "The crystal's relaxation moved far from the starting structure."]}, "run_times": {"this_property": ["r²SCAN+SOC single point with band energies (14 atoms, 50 k-points, with a search for the band edges over many further k-points): 12 s on 16 vCPUs (AMD EPYC)."]}}